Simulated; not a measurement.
{"formula": "La2NiRh3Sb4", "space_group": "P-4m2", "property": "orbital make-up of the electronic states", "method": {"name": "r²SCAN, with Löwdin's projections of the states", "program": "our DFT code", "known_error": "In our tests on 61 crystals, our DFT code and VASP agreed within 0.05 eV on a centre and 1 point on a share nine times in ten, but another choice of orbitals often changes a share by 10 to 60% of itself, and typically moves a centre by 0.1 eV, or by 0.3 for an early metal's d and 0.7 for a metal's p."}, "notes": ["Our DFT code projects the states on free atoms' orbitals, made orthogonal by Löwdin's method, and our own script averages over energy, so counts and shares are approximate.", "A shell's centre is the mean energy of the middle 80% of its filled states, over all its element's atoms, and its marks are the means around their 10% and 90% points. Its count includes its share of the bonds, so a formally empty shell has one too.", "Energies are from the Fermi level, and states are counted down to −12 eV, or −17 for La 5d, Sb 5s and Sb 5p. A shell may have gaps between its marks, so its centre is a mean and needn't be a level. Weight in a distant band can pull a mark far out, and the centre too.", "Densities of states are of both spins, and are converged to about 5%, except beside narrow peaks and in dips. Those at the Fermi level are averaged over about 0.1 eV, so beside a steep edge they take in its tail.", "The rest of the states lies in shells that aren't named, such as most elements' outer s, or in no orbital, as between the atoms. Most metals' empty p shells aren't projected on, so their neighbours' counts and shares take in part of that weight.", "The d shell of La is wide enough to take in part of the neighbours' states, so its weight in the filled states and at the Fermi level can be too high.", "The f shell of La is empty in the free atom, so its count is mixed in from other states, and its weight in the filled states and at the Fermi level depends much on the projection.", "These states are calculated without spin–orbit coupling, which would split Sb 5p."], "structure": {"cell": {"a": 4.576, "c": 10.29}, "sites": [["La", "2g", 0, 0.5, 0.2421], ["Ni", "1a", 0, 0, 0], ["Rh", "1b", 0.5, 0.5, 0], ["Rh", "2g", 0, 0.5, 0.6223], ["Sb", "1c", 0.5, 0.5, 0.5], ["Sb", "1d", 0, 0, 0.5], ["Sb", "2g", 0, 0.5, 0.8758]], "relaxed_in": "r²SCAN", "starting_structure": "a calculated one from the Alexandria database"}, "values": {"filled_shells": {"La 5d": {"electrons_per_atom": 2.2, "centre_eV": -2.43, "lower_mark_eV": null, "upper_mark_eV": -0.3}, "La 4f": {"electrons_per_atom": 0.2, "centre_eV": -1.68, "lower_mark_eV": -4.8, "upper_mark_eV": -0.2}, "Ni 3d": {"electrons_per_atom": 8.9, "centre_eV": -1.56, "lower_mark_eV": -2.8, "upper_mark_eV": -0.5}, "Rh 4d": {"electrons_per_atom": 8.5, "centre_eV": -2.67, "lower_mark_eV": -4.7, "upper_mark_eV": -1.0}, "Sb 5s": {"electrons_per_atom": 1.5, "centre_eV": -10.13, "lower_mark_eV": -11.4, "upper_mark_eV": -5.9}, "Sb 5p": {"electrons_per_atom": 3.3, "centre_eV": -3.76, "lower_mark_eV": -5.7, "upper_mark_eV": -0.9}}, "states_at_the_fermi_level_per_eV_per_atom": 0.62, "mean_states_per_eV_per_atom_in_ranges_from_the_fermi_level": {"−1.5 to 0 eV": 0.87, "−0.3 to 0 eV": 0.71, "0 to 0.3 eV": 0.49, "0 to 1.5 eV": 0.41}, "shares_at_the_fermi_level_percent": {"Rh 4d": 29, "La 5d": 22, "Sb 5p": 21, "Ni 3d": 13, "Sb 5s": 5, "La 4f": 4, "the rest": 6}, "states_at_the_fermi_level_per_eV_per_atom_of_its_element": {"La 5d": 0.68, "La 4f": 0.12, "Ni 3d": 0.83, "Rh 4d": 0.59, "Sb 5s": 0.072, "Sb 5p": 0.33}}, "ground_state": {"method": "r²SCAN", "program": "our DFT code", "energy_above_hull_meV_per_atom": 13, "magnetic_order": "none"}, "notes_on_the_results": {"notes": ["Part of La 5d lies far down, among the s bands, which pull its lower mark down to −7.6 eV, so that isn't given as a value.", "Within 1.5 eV of the Fermi level the density of states, per eV and atom and averaged over about 0.1 eV, is highest (1.66) at −1.45 eV. It stays above half of that from −2.73 to −1.07 eV, which reaches beyond those 1.5 eV. Within 1.5 eV of the Fermi level it is lowest (0.28) at +1.00 eV."]}, "run_times": {"this_property": ["Our DFT code, r²SCAN single point with density of states (10 atoms, 256 k-points, 1,372-point k-mesh for the density of states): 36 s on 16 vCPUs (AMD EPYC)."]}}